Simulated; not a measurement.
{"formula": "CaFeCl6", "space_group": "C2/c", "property": "electric field gradients and quadrupole couplings", "method": {"name": "r²SCAN+U+rVV10 (U = 2.5 eV on Fe)", "program": "dft", "known_error": "In our tests on 74 crystals, none a known magnet or with a U, 83 quadrupole couplings lay typically 10% from the measured ones, but small ones can be far off, and in four salts with nearly degenerate d orbitals Fe's Mössbauer splittings were mostly 1.6 to 3 times too large."}, "notes": ["The gradients are for atoms at rest. Vzz is the tensor's principal value of largest size. A coupling is the size of eQVzz/h, for the isotope's tabulated quadrupole moment Q (Stone, IAEA, INDC(NDS)-0833, 2021). A site's number counts its element's sites in the structure's order.", "The gradients are those of the magnetic state, whose order, uneven filling of the orbitals or slight distortion can give a site a gradient or an asymmetry that the structure's symmetry forbids. Where it makes a site's atoms differ, the largest is given. An NQR line leaves out the hyperfine field of that order, which would split it.", "The remaining notes are on the crystal's structure and ground state.", "In our tests on five chlorides and bromides, the gap in r²SCAN with a U was up to 1.5 eV too narrow.", "r²SCAN+U+rVV10 can choose the wrong magnetic order, or give one to a crystal that really has none."], "values": {"sites": {"Ca": {"Vzz_1e21_V_per_m2": 1.75, "asymmetry": 0.62, "isotope": "43Ca", "quadrupole_coupling_size_MHz": 1.73, "highest_NQR_line_MHz": 0.356}, "Fe": {"Vzz_1e21_V_per_m2": -4.43, "asymmetry": 0.26}, "Cl1": {"Vzz_1e21_V_per_m2": 18.3, "asymmetry": 0.34, "Vzz_axis": "towards a neighbouring Cl", "isotope": "35Cl", "quadrupole_coupling_size_MHz": 36.2, "highest_NQR_line_MHz": 18.4}, "Cl2": {"Vzz_1e21_V_per_m2": 10.2, "asymmetry": 0.46, "Vzz_axis": "towards a neighbouring Fe", "isotope": "35Cl", "quadrupole_coupling_size_MHz": 20.1, "highest_NQR_line_MHz": 10.4}, "Cl3": {"Vzz_1e21_V_per_m2": 8.78, "asymmetry": 0.13, "Vzz_axis": "towards a neighbouring Fe", "isotope": "35Cl", "quadrupole_coupling_size_MHz": 17.3, "highest_NQR_line_MHz": 8.7}}}, "structure": {"cell": {"a": 6.799, "b": 11.141, "c": 10.71, "beta": 96.71}, "sites": [["Ca", "4e", 0, 0.1818, 0.25], ["Fe", "4e", 0, 0.8186, 0.25], ["Cl", "8f", 0.1236, 0.01, 0.6105], ["Cl", "8f", 0.1281, 0.3206, 0.6226], ["Cl", "8f", 0.195, 0.3542, 0.1352]], "relaxed_in": "r²SCAN+U+rVV10 (U = 2.5 eV on Fe)", "starting_structure": "a calculated one, made by putting other elements into a structure from the Materials Project or the Crystallography Open Database and relaxing it with the learned potential PET-OMat"}, "ground_state": {"method": "r²SCAN+U+rVV10", "program": "dft", "energy_above_hull_meV_per_atom": 122, "magnetic_order": "antiferromagnetic"}, "notes_on_the_results": {"notes": ["By Löwdin's projections, Cl1's p orbital along the axis of Vzz holds 1.54 electrons, and the two across it 1.88 each on average; Cl2's p orbital along the axis of Vzz holds 1.74 electrons, and the two across it 1.88 each on average; Cl3's p orbital along the axis of Vzz holds 1.75 electrons, and the two across it 1.87 each on average. These counts move charge from anions to cations, so they compare only between sites with like neighbours, and to about 0.03 electron. In our tests such counts followed large changes of a gradient, but not always those of about 10%.", "The remaining notes are on the crystal's structure and ground state.", "The crystal's relaxation began in space group P-31c with 16 atoms in the primitive cell, and didn't keep that symmetry."]}, "run_times": {"this_property": ["r²SCAN+U+rVV10 single point with electric field gradients (32 atoms, 192 k-points, spin-polarised): 5.6 min on 16 vCPUs (Intel Xeon).", "r²SCAN+U+rVV10 single point (32 atoms, 192 k-points, spin-polarised): 8.3 min on 16 vCPUs (Intel Xeon).", "Together these used 3.7 vCPU-hours."]}}